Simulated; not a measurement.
{"series": "Ru(cyclo[C(CHCH3)CHCHCHCH])(dmpd)* (dmpd is 2,4-dimethylpentadienyl, C7H11), on the clean faces of conductors", "what_changes": "the face", "about": "These values are gathered from the members' own records, and the series may have further members that aren't given here. A pair of members is compared in the methods that have both. The methods disagree on it if two put it in opposite orders, each by more than any stated margin, and it's otherwise too close to tell if one is within that margin. Signs are counted likewise. A percentage is null where the mean size is within the margin. Agreement between methods doesn't show that they're right.", "quantities": [{"quantity": "the energy of Ru(solid) + 14 CH4(g) → Ru(cyclo[C(CHCH3)CHCHCHCH])(dmpd)* + 18.5 H2(g), in eV", "methods_and_checks": ["Plane-wave PAW DFT. rev-vdW-DF2 made the structures and vibrations, from starts that learned potentials proposed, and r²SCAN+rVV10, optB88-vdW and RPBE are single points on those structures. optB88-vdW is close kin to rev-vdW-DF2, so their agreement shows little, and RPBE has no dispersion, so it binds large fragments too weakly. A star marks what is adsorbed. Each fragment is alone in its cell on a clean face, where a film that grows is crowded and rough. Energies are electronic, with no zero-point energy unless they say so. Against 9 binding energies of H, O and small molecules on Ru, Rh and Ir, derived from measurements, the mean absolute error was 0.33 eV (29% of the mean size) in rev-vdW-DF2, 0.49 (43%) in r²SCAN+rVV10, 0.33 (29%) in optB88-vdW and 0.29 (25%) in RPBE. In rev-vdW-DF2, all of them were too strong. RPBE's error is mostly that of NH₃ and two alkanes, which it binds too weakly or not at all. In rev-vdW-DF2, 7 differences between them of over 0.2 eV (0.61 on average) were 25% off, and 100% had the right sign. So rev-vdW-DF2 missed our pass mark (0.2 eV and 25%, with differences under 50% off and 85% right in sign). Trends between faces are barely tested. No measured case had a halogen, a precursor or a large ligand, or was on Mo or a compound. In all 26 whole reactions that were checked against tabulated enthalpies (of metal halides, carbonyls and RuO₄), all four methods put the way from the gaseous precursor to the film too far uphill, by a mean 1.6 to 1.9 eV a molecule (47% to 57% of the mean size). Their spread doesn't show this error, and how it's shared among the steps is unknown."], "members": [{"member": "Ru(0001)", "note": "It has a ring that lies on the slab, and holds its Ru by only one carbon, so it's well on the way to splitting.", "rev-vdW-DF2": 10.48, "r²SCAN+rVV10": 11.57, "optB88-vdW": 10.67, "RPBE": 16.13}, {"member": "Ru(10-11)", "note": "It has a ring that lies on the slab, and holds its Ru by only one carbon, so it's well on the way to splitting. In DFT 1 of its 6 starts didn't stay whole, and the lowest of those became Ru(cyclo[C(CHCH3)CHCHCHCH])* + dmpd*, so this minimum may be a high and short-lived one, whose energy is no guide to how strongly the face binds it.", "rev-vdW-DF2": 9.95, "r²SCAN+rVV10": 10.98, "optB88-vdW": 10.09, "RPBE": 15.59}], "agreement": {"margin": 0.05, "all methods but RPBE": {"on_each_member's_sign": {"agree": 2, "disagree": 0}, "on_each_pair's_order": {"agree": 1, "disagree": 0}}, "all methods": {"on_each_member's_sign": {"agree": 2, "disagree": 0}, "on_each_pair's_order": {"agree": 1, "disagree": 0}}, "r²SCAN+rVV10 against rev-vdW-DF2": {"on_each_member's_sign": {"agree": 2, "disagree": 0}, "on_each_pair's_order": {"agree": 1, "disagree": 0}, "mean_difference": 1.06, "mean_absolute_difference_as_percent_of_the_mean_size": 10.4, "mean_absolute_difference_in_changes_between_members_as_percent_of_their_mean_size": 11.3}, "optB88-vdW against rev-vdW-DF2": {"on_each_member's_sign": {"agree": 2, "disagree": 0}, "on_each_pair's_order": {"agree": 1, "disagree": 0}, "mean_difference": 0.165, "mean_absolute_difference_as_percent_of_the_mean_size": 1.6, "mean_absolute_difference_in_changes_between_members_as_percent_of_their_mean_size": 9.4}, "RPBE against rev-vdW-DF2": {"on_each_member's_sign": {"agree": 2, "disagree": 0}, "on_each_pair's_order": {"agree": 1, "disagree": 0}, "mean_difference": 5.64, "mean_absolute_difference_as_percent_of_the_mean_size": 55.3, "mean_absolute_difference_in_changes_between_members_as_percent_of_their_mean_size": 1.9}}}]}